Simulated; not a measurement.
{"formula": "K2TlInBr6", "space_group": "R3", "property": "band gap", "method": {"name": "HSE06, without phonons or spin–orbit coupling, but for the values that name the coupling", "program": "dft", "known_error": "In our tests on 31 oxides and halides of Zn, Cd, Ga, In, Ge, Sn or Sb, HSE06's gap was nearly always narrower than the measured one, by 0.55 eV on average."}, "notes": ["The change that spin–orbit coupling makes to the gap is from HSE06 made self-consistent with it.", "In our tests on five halides of Tl or Pb, HSE06's gap with the coupling was 0.4 to 1.0 eV narrower than the measured one.", "Coordinates of k are in the reciprocal axes of the conventional cell."], "values": {"band_gap_eV": 2.98, "gap_type": "indirect", "valence_top_at": "zone-boundary point k = (0, 0.5, 1)", "conduction_bottom_at": "zone-boundary point k = (0.5, 0, 0.5)", "least_direct_gap_eV": 3.35, "least_direct_gap_at": "zone-boundary point k = (0.5, 0, 0.5)", "band_gap_with_spin_orbit_eV": 2.9, "least_direct_gap_with_spin_orbit_eV": 3.26}, "structure": {"cell": {"a": 7.972, "c": 19.447}, "sites": [["K", "3a", 0, 0, 0], ["K", "3a", 0, 0, 0.486], ["Tl", "3a", 0, 0, 0.2109], ["In", "3a", 0, 0, 0.703], ["Br", "9b", 0.032, 0.4133, 0.4458], ["Br", "9b", 0.0778, 0.6968, 0.2863]], "relaxed_in": "r²SCAN+rVV10", "starting_structure": "a calculated one from the Alexandria database"}, "ground_state": {"method": "r²SCAN+rVV10", "program": "dft", "energy_above_hull_meV_per_atom": 33, "band_gap_eV": 2.53, "band_gap_with_spin_orbit_eV": 2.46, "magnetic_order": "none"}, "run_times": {"this_property": ["HSE06 single point with band energies, 2 runs (10 atoms): 20 s (16 k-points, bands at 1 k-point) and 36 s (3×3×3 k-mesh, bands at 3 k-points) on 16 vCPUs (Intel Xeon).", "HSE06+SOC single point with band energies (10 atoms, 16 k-points, bands at 1 k-point): 2.2 min on 16 vCPUs (Intel Xeon).", "Together these used 51 vCPU-minutes."]}}